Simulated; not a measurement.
{"formula": "C16H14Cl2O2", "space_group": "P-1", "property": "relaxed structure and formation energy", "method": {"name": "r²SCAN+rVV10", "program": "dft", "known_error": "On molecular and organic crystals with hydrogen in our tests, none with a Hubbard U, it put 14 formation energies 0.1 eV per atom below their measured enthalpies, and made volumes 5% too small, on average. Its competing phases and elements may have used any of our builds. Put on one zero, their energies agreed within 0.13 meV per atom in nine of ten, but about one magnetic run in fifty ended in another state."}, "notes": ["The hull is built from a list of measured and predicted phases of these elements, in the same method. Most of those were relaxed by a learned potential and then loosely by DFT, which in a few left the potential's cell as it was.", "The formation energy leaves out zero-point energy, which matters with so much hydrogen.", "The cohesive energy is relative to free atoms, and not to free molecules.", "An organic compound can lie far above the hull and still keep, since its bonds change only over high barriers.", "The groups are judged by their atoms' distances, and leave out bonds to metals.", "A label such as C1 counts that element's sites, in the structure's order.", "The formation energy is relative to graphite, H₂ molecules, O₂ molecules and Cl₂ molecules.", "Our list of phases has no other structure of this formula, so none was compared.", "In a crystal of molecules, the gap in r²SCAN+rVV10 was typically 35 to 45% narrower than by G₀W₀ in our tests."], "structure": {"cell": {"a": 7.353, "b": 10.005, "c": 11.04, "alpha": 64.11, "beta": 84.1, "gamma": 70.77}, "sites": [["C", "2i", 0.0112, 0.2016, 0.1806], ["C", "2i", 0.025, 0.2837, 0.3669], ["C", "2i", 0.0748, 0.2912, 0.239], ["C", "2i", 0.0904, 0.3624, 0.4213], ["C", "2i", 0.1563, 0.0404, 0.2156], ["C", "2i", 0.193, 0.8063, 0.7856], ["C", "2i", 0.1945, 0.3811, 0.1686], ["C", "2i", 0.2057, 0.4533, 0.3475], ["C", "2i", 0.2142, 0.9841, 0.1178], ["C", "2i", 0.2356, 0.9458, 0.3466], ["C", "2i", 0.2581, 0.4632, 0.22], ["C", "2i", 0.331, 0.9836, 0.7849], ["C", "2i", 0.3622, 0.9635, 0.6551], ["C", "2i", 0.3549, 0.8396, 0.1482], ["C", "2i", 0.3756, 0.801, 0.3794], ["C", "2i", 0.4368, 0.7513, 0.2783], ["H", "2i", 0.0016, 0.267, 0.0709], ["H", "2i", 0.0502, 0.3529, 0.5214], ["H", "2i", 0.0656, 0.7862, 0.5749], ["H", "2i", 0.151, 0.0545, 0.0158], ["H", "2i", 0.19, 0.9856, 0.4249], ["H", "2i", 0.2562, 0.516, 0.3887], ["H", "2i", 0.228, 0.0986, 0.7688], ["H", "2i", 0.2943, 0.6886, 0.8064], ["H", "2i", 0.3486, 0.5327, 0.1607], ["H", "2i", 0.3495, 0.0716, 0.5648], ["H", "2i", 0.4009, 0.7981, 0.0709], ["H", "2i", 0.4385, 0.7291, 0.4811], ["H", "2i", 0.4639, 0.9648, 0.8344], ["H", "2i", 0.5003, 0.8742, 0.6599], ["O", "2i", 0.2052, 0.9108, 0.6513], ["O", "2i", 0.2496, 0.8632, 0.8685], ["Cl", "2i", 0.271, 0.3912, 0.011], ["Cl", "2i", 0.3732, 0.4224, 0.6853]], "relaxed_in": "r²SCAN+rVV10", "before_relaxation": {"source": "a measured one from the Crystallography Open Database", "space_group": "P-1", "cell": {"a": 7.573, "b": 10.227, "c": 11.286, "alpha": 63.36, "beta": 84.02, "gamma": 71.19}, "sites": [["C", "2i", 0.0139, 0.1984, 0.1786], ["C", "2i", 0.0178, 0.2894, 0.3545], ["C", "2i", 0.073, 0.2899, 0.233], ["C", "2i", 0.0776, 0.3703, 0.4049], ["C", "2i", 0.1559, 0.0406, 0.2157], ["C", "2i", 0.1842, 0.8099, 0.7887], ["C", "2i", 0.1919, 0.3766, 0.1636], ["C", "2i", 0.1927, 0.4557, 0.3333], ["C", "2i", 0.2135, 0.9855, 0.1212], ["C", "2i", 0.2334, 0.9478, 0.3445], ["C", "2i", 0.2506, 0.4593, 0.2126], ["C", "2i", 0.3237, 0.9803, 0.7848], ["C", "2i", 0.3468, 0.9668, 0.6576], ["C", "2i", 0.3485, 0.8443, 0.1521], ["C", "2i", 0.3684, 0.8066, 0.3771], ["C", "2i", 0.4267, 0.7576, 0.2797], ["H", "2i", 0.0131, 0.2544, 0.0818], ["H", "2i", 0.0397, 0.3666, 0.4872], ["H", "2i", 0.0616, 0.7667, 0.5965], ["H", "2i", 0.1605, 0.0446, 0.0353], ["H", "2i", 0.1938, 0.9814, 0.4098], ["H", "2i", 0.2314, 0.511, 0.3664], ["H", "2i", 0.2445, 0.0822, 0.7711], ["H", "2i", 0.2697, 0.7068, 0.8082], ["H", "2i", 0.3287, 0.5168, 0.1639], ["H", "2i", 0.3347, 0.0658, 0.5823], ["H", "2i", 0.3857, 0.8086, 0.088], ["H", "2i", 0.4191, 0.7455, 0.4634], ["H", "2i", 0.4437, 0.9603, 0.8235], ["H", "2i", 0.467, 0.8948, 0.6572], ["O", "2i", 0.1977, 0.911, 0.6556], ["O", "2i", 0.2389, 0.8669, 0.8674], ["Cl", "2i", 0.2721, 0.3826, 0.0118], ["Cl", "2i", 0.3927, 0.4135, 0.6832]]}}, "values": {"formation_energy_eV_per_atom": -0.138, "energy_above_hull_meV_per_atom": 223, "cohesive_energy_eV_per_atom": 4.97, "band_gap_eV": 4.17, "gap_is_direct": false, "least_direct_gap_eV": 4.2, "density_g_per_cm3": 1.49, "volume_Å3_per_atom": 10.13, "magnetic_order": "none", "covalent_groups_of_non_metals_per_formula_unit": {"C16H14Cl2O2": 1}, "dimensions_of_bonding": 0, "is_polar": false, "nearest_neighbours_Å": {"C–H": 1.08, "C–C": 1.39, "C–O": 1.41, "C–Cl": 1.74}, "neighbours": {"C1": "1 H at 1.09 Å and 3 C (1 at 1.51, 1 at 1.52 and 1 at 1.53 Å)", "C2, C4, C8, C9, C10, C11, C14 and C15": "1 H at 1.08 to 1.09 Å and 2 C at 1.39 to 1.40 Å (C–C–C 119 to 122°)", "C3 and C5": "3 C at 1.39 to 1.52 Å", "C6": "1 H at 1.10 Å, 2 O at 1.41 and 1.42 Å and 1 C at 1.53 Å", "C7 and C16": "2 C at 1.39 to 1.40 Å (122° apart) and 1 Cl at 1.74 Å", "C12 and C13": "2 H at 1.09 to 1.10 Å (110° apart), 1 O at 1.43 Å and 1 C at 1.52 Å (O–C–C 102 to 103°)", "H1, H2, H3, H4, H5, H6, H7, H8, H9, H10, H11, H12, H13 and H14": "1 C at 1.08 to 1.10 Å", "O1 and O2": "2 C at 1.41 to 1.43 Å (105 to 108° apart)", "Cl1 and Cl2": "1 C at 1.74 Å"}, "lowest_mixture_of_other_formulas": [{"formula": "C", "share_of_atoms": 0.412}, {"formula": "CH4", "space_group": "I-43m", "share_of_atoms": 0.294, "formation_energy_eV_per_atom": -0.258, "structure_is_from": "the Materials Project"}, {"formula": "(H3O)Cl", "space_group": "R3m", "share_of_atoms": 0.294, "formation_energy_eV_per_atom": -0.969, "structure_is_from": "the Materials Project"}], "energy_above_that_mixture_meV_per_atom": 223}, "measured": ["Measured at an unlisted temperature: a = 7.573 Å, b = 10.227 Å, c = 11.286 Å, α = 63.36°, β = 84.02° and γ = 71.19° (Maluf et al., Acta Crystallographica E, 2012; COD 2235386). The relaxed volume is 6.7% smaller. In the measured cell, the relaxed fractional coordinates put every atom but H within 0.19 Å of its measured place, and every H within 0.36 Å. A measured place of H is often rough, above all where it was found with X-rays, which hardly see H and put it too near the atom that it is bonded to."], "notes_on_the_results": {"notes": ["DFT reaches this structure both by itself and after a learned potential has taken the relaxation's first steps. No distortion of lower symmetry was looked for, except any that an order of spins or orbitals brings, so the crystal may be unstable against one.", "Its volume ends 7% smaller than in the measured structure from which it began. The calculation leaves out thermal and zero-point expansion.", "The strongest bonds, judged by their lengths, form separate C₁₆H₁₄O₂Cl₂ groups, and the shortest contact between those is H–O at 2.28 Å. Between atoms other than H it is C–O at 3.15 Å.", "No moments survive from a start with parallel spins.", "The band gap is indirect, from Γ to the zone-boundary point k = (0.5, 0.5, 0). The least direct gap lies at a point near k = (0.12, 0.26, 0.26). Here k is in the reciprocal axes of the conventional cell."]}, "run_times": {"relaxation_and_ground_state": ["The learned potential PET-MAD, first guess at the structure, which DFT may not use (68 atoms): 36 s on 4 vCPUs (AMD EPYC).", "r²SCAN+rVV10 single point, 2 runs (68 atoms, 18 k-points, spin-polarised): 10 to 24 s each on 16 vCPUs.", "r²SCAN+rVV10 relaxation, 4 runs (68 atoms): from 22 s (12 k-points, 6 steps) to 54 s (18 k-points, 13 steps) on 16 vCPUs (Intel Xeon), summing to 2.4 min.", "r²SCAN+rVV10 single point with band energies, 2 runs (68 atoms, 18 k-points): 32 s (bands at 45 k-points) and 44 s (bands at 65 k-points) on 16 vCPUs (Intel Xeon).", "Together these used 70 vCPU-minutes."]}}